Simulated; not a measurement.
{"formula": "Ca2Al(OH)6Br·2H2O", "space_group": "P-1", "property": "band gap", "method": {"name": "HSE06, without phonons or spin–orbit coupling, but for the values that name the coupling", "program": "dft", "known_error": "In our tests on crystals other than halides to which it gave 4 to 6 eV, HSE06 missed 14 measured band gaps by 0.4 eV on average, nearly always too narrow, and 28 edges of absorption by as much, either way."}, "notes": ["Coordinates of k are in the reciprocal axes of the conventional cell."], "values": {"band_gap_eV": 5.97, "gap_type": "indirect", "valence_top_at": "zone-boundary point k = (0, 0.5, 0)", "conduction_bottom_at": "Γ", "least_direct_gap_eV": 6.04, "least_direct_gap_at": "Γ", "band_gap_with_spin_orbit_eV": 5.96}, "structure": {"cell": {"a": 5.677, "b": 5.712, "c": 8.576, "alpha": 73.57, "beta": 71.06, "gamma": 60.45}, "sites": [["Ca", "2i", 0.3068, 0.3159, 0.0729], ["Al", "1a", 0, 0, 0], ["O", "2i", 0.1041, 0.7221, 0.876], ["O", "2i", 0.194, 0.2256, 0.3776], ["O", "2i", 0.2618, 0.7201, 0.1255], ["O", "2i", 0.2989, 0.0877, 0.8757], ["H", "2i", 0.0001, 0.7166, 0.5656], ["H", "2i", 0.2222, 0.7178, 0.7659], ["H", "2i", 0.26, 0.7431, 0.2329], ["H", "2i", 0.2754, 0.2801, 0.4363], ["H", "2i", 0.3031, 0.1859, 0.7641], ["Br", "1h", 0.5, 0.5, 0.5]], "relaxed_in": "r²SCAN+rVV10", "starting_structure": "a calculated one from the Alexandria database"}, "ground_state": {"method": "r²SCAN+rVV10", "program": "dft", "energy_above_hull_meV_per_atom": 0, "band_gap_eV": 4.92, "magnetic_order": "none"}, "notes_on_the_results": {"notes": ["The gap with spin–orbit coupling is HSE06's, less the 0.01 eV that the coupling takes from the gap in r²SCAN on this structure."]}, "run_times": {"this_property": ["HSE06 single point with band energies (22 atoms, 32 k-points, bands at 1 k-point): 8 s on 16 vCPUs (AMD EPYC).", "r²SCAN single point (22 atoms, 48 k-points): 8 s on 4 vCPUs (AMD EPYC).", "r²SCAN single point (22 atoms, 210 k-points): 11 s on 16 vCPUs (AMD EPYC).", "r²SCAN single point with band energies, 2 runs (22 atoms, 48 k-points): 6 s (bands at 22 k-points) and 8 s (bands at 132 k-points) on 16 vCPUs (AMD EPYC).", "r²SCAN+SOC single point with band energies (22 atoms, 48 k-points, with a search for the band edges over many further k-points): 11 s on 16 vCPUs (AMD EPYC).", "Together these used 12 vCPU-minutes.", "Of these, the runs added for a study of the band edges with spin–orbit coupling (methods run: r²SCAN, r²SCAN+SOC) used 10 vCPU-minutes.", "A calculation may also rest on runs that weren't added for it."]}}